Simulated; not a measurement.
{"formula": "Ba3Rh(CN)3", "space_group": "P6_3/m", "property": "elastic stiffness", "method": {"name": "r²SCAN, from the stresses under strains of about 1% with the atoms relaxed, at 0 K", "program": "dft", "known_error": "In our tests of r²SCAN on semiconductors and insulators without moments, the bulk modulus was typically 6% from the measured one (167 crystals), and the shear modulus 4%, mostly too high (57)."}, "notes": ["The constants are the independent ones, in Voigt's notation, with x along a and y in the plane of a and b.", "The first three moduli are a polycrystal's, as Hill's means of Reuss's and Voigt's bounds, and they give the sound speeds and the Debye temperature. The hydrostatic bulk modulus is a single crystal's, in the limit of zero pressure. The minimum conductivity is Cahill's estimate of what vibrations alone would carry in the same solid fully disordered, at high temperature, and isn't the crystal's.", "An elastically stable crystal can still have unstable vibrations."], "values": {"bulk_modulus_GPa": 52.4, "shear_modulus_GPa": 21.8, "young_modulus_GPa": 57.5, "poisson_ratio": 0.32, "elastically_stable": true, "elastic_constants_GPa": {"C11": 90.5, "C12": 49.8, "C13": 20.4, "C33": 110, "C44": 15.4}, "density_g_per_cm3": 4.55, "hydrostatic_bulk_modulus_GPa": 52.4, "bulk_modulus_bounds_GPa": [52.4, 52.4], "shear_modulus_bounds_GPa": [20.0, 23.6], "universal_anisotropy_index": 0.9, "bulk_over_shear_modulus": 2.4, "young_moduli_along_x_y_z_GPa": [62.3, 62.3, 104], "linear_compressibilities_along_x_y_z_per_TPa": [6.14, 6.14, 6.8], "longitudinal_sound_speed_km_per_s": 4.23, "transverse_sound_speed_km_per_s": 2.19, "mean_sound_speed_km_per_s": 2.45, "debye_temperature_K": 262, "minimum_lattice_thermal_conductivity_W_per_m_K": 0.62}, "structure": {"cell": {"a": 9.269, "c": 5.818}, "sites": [["Ba", "6h", 0.3755, 0.0688, 0.25], ["Rh", "2c", "1/3", "2/3", 0.25], ["C", "6h", 0.1458, 0.698, 0.25], ["N", "6h", 0.0286, 0.7244, 0.25]], "relaxed_in": "r²SCAN", "starting_structure": "a calculated one from the Materials Project"}, "ground_state": {"method": "r²SCAN", "program": "dft", "energy_above_hull_meV_per_atom": 0, "magnetic_order": "none"}, "notes_on_the_results": {"notes": ["The remaining notes are on the crystal's structure and ground state.", "At its size, the gap in r²SCAN is typically 20 to 40% too narrow, by our tests, and can be under half the real one."]}, "run_times": {"this_property": ["r²SCAN relaxation in a fixed cell for the elastic constants, 5 runs (20 atoms, 175 k-points): from 9 s (1 step) to 86 s (6 steps) on 16 vCPUs (AMD EPYC), summing to 3.5 min.", "r²SCAN single point for the elastic constants (20 atoms, 175 k-points): 6 s on 16 vCPUs (AMD EPYC).", "Together these used 58 vCPU-minutes."]}}